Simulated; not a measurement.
{"formula": "Ba4CaZr5O15", "space_group": "P4/mmm", "property": "effective masses", "method": {"name": "r²SCAN without spin–orbit coupling or phonons, as the bare bands' conductivity masses, averaged over each edge's carriers at 300 K", "program": "The DFT code and BoltzTraP2 26.3.1", "known_error": "In our tests against HSE06 with spin–orbit coupling, r²SCAN's mean masses were 8% off for the electrons of 12 semiconductors and 13% off for the holes of nine, which were mostly too light."}, "notes": ["A carrier's mass is the harmonic mean over directions.", "The distance to the next band is the least at one k-point, among the states within 0.1 eV of the edge.", "The calculated cell is nearly 5 copies of a smaller one. That folds the bands, so the next band can be the same one, brought from another wavevector.", "The remaining notes are on the crystal's structure and ground state.", "The gap in r²SCAN is typically 20 to 30% too narrow, by our tests."], "caution": "The crystal's structure or ground state is in some doubt; see the notes after the results.", "structure": {"cell": {"a": 4.187, "c": 20.93}, "sites": [["Ba", "2g", 0, 0, 0.1975], ["Ba", "2g", 0, 0, 0.3993], ["Ca", "1a", 0, 0, 0], ["Zr", "1d", 0.5, 0.5, 0.5], ["Zr", "2h", 0.5, 0.5, 0.0968], ["Zr", "2h", 0.5, 0.5, 0.2986], ["O", "1c", 0.5, 0.5, 0], ["O", "2e", 0, 0.5, 0.5], ["O", "2h", 0.5, 0.5, 0.1981], ["O", "2h", 0.5, 0.5, 0.3993], ["O", "4i", 0, 0.5, 0.0946], ["O", "4i", 0, 0.5, 0.2984]], "relaxed_in": "r²SCAN", "starting_structure": "a calculated one from the Materials Project"}, "values": {"electron_mass_mₑ": 0.59, "electron_masses_by_direction_mₑ": {"in the ab plane": 0.53, "along c": 0.74}, "electron_density_of_states_mass_mₑ": 1.4, "effective_density_of_conduction_states_at_300_K_per_cm3": 4e+19, "distance_to_the_next_conduction_band_eV": 0.0, "hole_mass_mₑ": 2.6, "hole_masses_by_direction_mₑ": {"in the ab plane": 2.0, "along c": 7.8}, "hole_density_of_states_mass_mₑ": 4.0, "effective_density_of_valence_states_at_300_K_per_cm3": 2e+20, "distance_to_the_next_valence_band_eV": 0.0}, "ground_state": {"method": "r²SCAN", "program": "dft", "energy_above_hull_meV_per_atom": 40, "magnetic_order": "none"}, "notes_on_the_results": {"notes": ["The remaining notes are on the crystal's structure and ground state.", "Another structure of this formula, one from the Materials Project in space group I-42m, lies 11 meV per atom below the crystal."]}, "run_times": {"this_property": ["r²SCAN single point with band energies, 6 runs (25 atoms, 32 k-points): from 12 s (bands at 28 k-points) to 36 s (bands at 320 k-points) on 16 vCPUs (AMD EPYC), summing to 2.2 min.", "r²SCAN single point with band energies (25 atoms, 32 k-points, bands at 2 k-points): 11 s on 4 vCPUs (AMD EPYC).", "BoltzTraP2, band interpolation and Boltzmann transport (25 atoms, 20 bands, 521 irreducible k-points): 20 s on 4 vCPUs (AMD EPYC).", "Together these used 37 vCPU-minutes."]}}